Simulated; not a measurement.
{"formula": "GeAs2O4", "space_group": "P2_1/c", "property": "point defect", "of": {"defect": "F on O's site", "site": ["O", "4e", 0.1661, 0.703, 0.5212]}, "method": {"name": "HSE06 supercell at one k-point, with the atoms held where r²SCAN left them after a search in PBEsol, and corrected for its size", "program": "VASP 6.6.1, with our DFT code for the band gap and the permittivities, and pydefect 0.10.1 for the correction"}, "notes": ["A charge more negative than −1 would be unusual for this defect, and isn't counted. Its last electrons may be trapped on the host's atoms beside it.", "Only the nearest neighbours are listed, so longer bonds may be left out.", "The remaining notes are on the crystal's structure and ground state.", "The gap in r²SCAN is typically 20 to 30% too narrow, by our tests."], "caution": "Some of these results are doubtful; see the notes after them.", "structure": {"cell": {"a": 6.948, "b": 11.802, "c": 5.835, "beta": 110.27}, "sites": [["Ge", "4e", 0.0034, 0.1766, 0.4376], ["As", "4e", 0.2713, 0.5867, 0.7144], ["As", "4e", 0.3775, 0.1403, -0.0005], ["O", "4e", 0.1661, 0.703, 0.5212], ["O", "4e", 0.1737, 0.2269, 0.8097], ["O", "4e", 0.2173, 0.0172, 0.972], ["O", "4e", 0.4613, 0.1056, 0.7471]], "relaxed_in": "r²SCAN", "starting_structure": "a guess, made by putting other elements into another crystal's structure, and relaxing or resizing it with learned potentials"}, "values": {"host_band_gap_eV": 3.98, "stable_charges": [1, 0, -1], "further_charges_may_be_stable": true, "transition_levels": [{"charges": "+1/0", "above_valence_band_eV": 1.94, "below_conduction_band_eV": 2.04}, {"charges": "0/-1", "above_valence_band_eV": 2.53, "below_conduction_band_eV": 1.45}]}, "ground_state": {"method": "r²SCAN", "program": "our DFT code", "energy_above_hull_meV_per_atom": 147, "magnetic_order": "none"}, "notes_on_the_results": {"notes": ["Charges from +1 to −3 were calculated, in a supercell of 84 atoms whose images lie 10.5 Å apart. There, at one mean-value k-point, away from Γ, VASP relaxed 22 defect structures with PBEsol, and then, with r²SCAN, the best at each charge that the defect held. A relaxation stops, often at its first step in the second functional, once it is predicted to gain under 4 meV more in the first or 8 meV in the second, and that gain is counted. One that runs out of steps may have up to 50 meV left. The size correction (after Kumagai and Oba) uses a static permittivity of 7.8 to 16.6 by axis. Of three sites it is on the one that is lowest at a charge of +1, by 0.06 and 0.10 eV in PBEsol. Its other charges were started only there, and on another site its levels may differ. Of the four sites that O has, only three were calculated.", "VASP then ran HSE06 on five of the defect's structures and on the perfect cell, with the atoms held. Those are the states that were stable in r²SCAN or might become so, and the hybrid hasn't tested any other charge. The valence-band top is the perfect cell's highest level, moved by r²SCAN's step from its k-point to the true top, and the gap of 4.0 eV is HSE06's by our DFT code.", "The study in r²SCAN has these doubts. At a charge of −3, but for the move of the conduction-band bottom to HSE06's, electrons are bound hardly more deeply than in the perfect crystal, if at all, and may lie on the host. So that charge isn't counted. Whether a charge more negative than −1 is stable isn't known, since that turns on an energy that this method can't give. The hybrid ran only on its structures, so a level beside a charge of −3 isn't settled here either.", "As the Fermi level rises through the gap, the defect's charge seems to go from +1 to 0, then −1, then −3. (+1/0) lies 1.94 eV above the valence-band top and 2.04 eV below the conduction-band bottom. (0/−1) lies 2.53 eV above the valence-band top and 1.45 eV below the conduction-band bottom. (−1/−3) isn't settled, and came out 2.58 eV above the valence-band top and 1.40 eV below the conduction-band bottom. It takes more than one electron at once, but there the charge −2 lies 0.08 eV higher, so near that a negative U isn't shown.", "Counting from the valence-band top, the study from r²SCAN's energies, in the same gap, has (+1/0) at 1.82 eV; (0/−1) at 2.44 eV; (−1/−3) at 2.46 eV. Not all of that study's levels are settled.", "At a charge of +1, it has 1 As at 1.90 Å and 1 Ge at 2.20 Å, where O had 1 As at 1.77 Å and 1 Ge at 1.91 Å. At a charge of 0, with one unpaired electron and 73% of the atoms' spin on one As, it has 1 Ge at 1.87 Å, where O had 1 As at 1.77 Å and 1 Ge at 1.91 Å (of which 1 As is now 2.81 Å away), and lies 0.5 Å off the site. At a charge of −1, it has 2 Ge at 2.06 to 2.38 Å, 1 As at 2.39 Å and 1 O at 2.43 Å, where O had 1 As at 1.77 Å and 1 Ge at 1.91 Å (of which 1 As is now 2.94 Å away), and lies 1.4 Å off the site, and one Ge atom has moved 0.7 Å towards the defect's site. At a charge of −3, it has 1 Ge at 1.84 Å, where O had 1 As at 1.77 Å and 1 Ge at 1.91 Å (of which 1 As is now 3.06 Å away), and lies 0.4 Å off the site, and one As atom has moved 1.2 Å away from the defect's site.", "At a charge of −3 at least one starting structure didn't settle, or rearranged the whole cell, and is left out.", "HSE06 often makes so wide a gap too narrow, by a few tenths of an eV or, in the widest, by over 2 eV, so levels may lie further from one edge or both than is given, and one just inside the true gap may be missed."], "on_the_method": {"known_error": "Twenty donors' levels were 0.13 eV from measured ones on average, but the eight deeper than 0.1 eV were 0.3 off and the worst 1.2."}}, "run_times": {"this_property": ["Our DFT code, r²SCAN single point (28 atoms, 24 k-points): 35 s on 4 vCPUs (Intel Xeon).", "Our DFT code, HSE06 single point with band energies (28 atoms, 12 k-points, bands at 4 k-points): 1.8 min on 16 vCPUs (AMD EPYC).", "Our DFT code, r²SCAN single point with band energies (28 atoms, 48 k-points, bands at 4 k-points): 14 s on 16 vCPUs (Intel Xeon).", "Our DFT code, r²SCAN DFPT Γ-point phonons, permittivity and Born charges with their ground state (28 atoms, 24 k-points, further k-points of its own for the field's response): 50 s on 16 vCPUs (AMD EPYC).", "pydefect, finite-size charge corrections, 27 runs: 2 to 4 s each on 4 vCPUs, summing to 68 s.", "Its runs, timed or not, include those on the perfect crystal, and the semilocal search for the defect's structures."]}}